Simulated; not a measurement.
{"formula": "Sc4Fe7Ge6", "space_group": "Im-3m", "property": "Mössbauer parameters", "of": {"nucleus": "57Fe"}, "method": {"name": "r²SCAN", "program": "dft", "known_error": ""}, "notes": ["The parameters are for atoms at rest. Velocities are for the γ ray of 14.41 keV. The splitting has the sign of eQVzz, for the excited level's tabulated quadrupole moment Q of +160 mb (Stone, IAEA, INDC(NDS)-0833, 2021). A site's number counts its element's sites in the structure's order.", "The isomer shift is against α-iron, at room temperature, from the density at the nucleus by a straight line that is fitted to the measured shifts of 37 sites. A negative field opposes the moment. The field's orbital and dipolar parts are left out. It isn't given as a value for a metal that is under two thirds Fe or has a platinum metal, since in our tests it was 8 to 20 T too small in FeNi, FePt and FeRh, so a small one can even have the wrong sign.", "The gradients are those of the magnetic state, whose order, uneven filling of the orbitals or slight distortion can give a site a gradient or an asymmetry that the structure's symmetry forbids.", "The remaining notes are on the crystal's structure and ground state.", "r²SCAN puts the magnetic metals Cr, Fe and Co too low in energy beside many of their compounds, so one that has been made can seem unstable, most of all where that element is among its competing phases.", "r²SCAN can give a metal moments that are too large, or that the real one lacks, and can choose the wrong order."], "structure": {"cell": {"a": 7.95}, "sites": [["Sc", "8c", 0.25, 0.25, 0.25], ["Fe", "2a", 0, 0, 0], ["Fe", "12d", 0.25, 0, 0.5], ["Ge", "12e", 0.3175, 0, 0]], "relaxed_in": "r²SCAN", "starting_structure": "a guess, made by putting other elements into another crystal's structure, and relaxing or resizing it with learned potentials"}, "values": {"sites": {"Fe1": {"isomer_shift_mm_per_s": 0.37, "quadrupole_splitting_mm_per_s": 0, "contact_hyperfine_field_T": null, "spin_moment_in_atomic_sphere_μB": 2.53}, "Fe2": {"isomer_shift_mm_per_s": 0.15, "quadrupole_splitting_mm_per_s": -0.14, "Vzz_1e21_V_per_m2": -0.86, "asymmetry": 0, "Vzz_axis": "along ⟨100⟩", "contact_hyperfine_field_T": null, "spin_moment_in_atomic_sphere_μB": 2.17}}, "mean_isomer_shift_mm_per_s": 0.18}, "ground_state": {"method": "r²SCAN", "program": "dft", "energy_above_hull_meV_per_atom": 110, "magnetic_order": "ferrimagnetic"}, "notes_on_the_results": {"notes": ["At Fe1 the calculation gives a contact hyperfine field of +5.4 T.", "At Fe2 the calculation gives a contact hyperfine field of −2.4 T.", "By Löwdin's projections, Fe1's d orbitals hold 6.77 electrons; Fe2's d orbitals hold 6.84 electrons, and dxy + dx²−y² − (dxz + dyz)/2 − dz² is +0.02, with z along the axis of Vzz. These counts move charge from anions to cations, so they compare only between sites with like neighbours, and to about 0.03 electron. A positive imbalance makes Vzz more positive, but uneven p orbitals, which aren't counted, often outweigh it."]}, "run_times": {"this_property": ["r²SCAN single point with electric field gradients, 2 runs (17 atoms, spin-polarised): 13 s (7×7×7 k-mesh) and 26 s (10×10×10 k-mesh) on 16 vCPUs (AMD EPYC).", "r²SCAN single point (17 atoms, 7×7×7 k-mesh, spin-polarised): 20 s on 16 vCPUs (AMD EPYC).", "Together these used 16 vCPU-minutes."]}}